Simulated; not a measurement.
{"formula": "Na3Ce2USe6", "space_group": "C2/m", "property": "effective masses", "method": {"name": "r²SCAN+rVV10 without spin–orbit coupling or phonons, as the bare bands' conductivity masses, averaged over each edge's carriers at 300 K", "program": "The DFT code and BoltzTraP2 26.3.1", "known_error": "We have no test on magnets or on bands as narrow as its holes', whose masses depend strongly on the functional, and whose real carriers often hop as small polarons."}, "notes": ["A carrier's mass is the harmonic mean over directions.", "The distance to the next band is the least at one k-point, among the states within 0.1 eV of the edge.", "A density-of-states mass is that of one band with both spins which would hold as many carriers.", "The moments are held in their order, which a real crystal may have lost at 300 K. Another order, even of nearly the same energy, can halve or double a heavy mass.", "Values are capped at 50 mₑ. A heavier mass is only rough, and the interpolation's noise can make it far too light.", "In reality an actinide's 5f bands are much changed by spin–orbit coupling and by correlation, which are left out, so the figures for any edge that is made of them are only a rough guide.", "Coordinates of k are in the reciprocal axes of the conventional cell.", "The remaining notes are on the crystal's structure and ground state.", "r²SCAN leaves the 4f electron of trivalent Ce at the Fermi level, which can make an insulator a metal. A partly filled 4f shell has several states in r²SCAN, and a calculation can end in one that is up to 0.1 eV per atom above the lowest.", "A partly filled 5f shell has several states in r²SCAN, and a calculation can end in one that is up to 0.1 eV per atom above the lowest, with another gap and another ranking of the magnetic orders.", "The ground state's moments on uranium are the spins alone, without the orbital moments that spin–orbit coupling brings. The real moments on uranium, and their order, may be quite different, or they may vanish.", "r²SCAN puts the filled 5f levels of uranium too high and the empty ones too low, so the real gap may be much wider than r²SCAN's.", "With spin–orbit coupling a gap in r²SCAN+rVV10 is usually too narrow, so it needn't be nearer the real one than the gap without.", "r²SCAN+rVV10 can choose the wrong magnetic order, or give one to a crystal that really has none."], "caution": "Some of these results are doubtful; see the notes after them.", "values": {"electron_mass_mₑ": 0.77, "electron_masses_by_direction_mₑ": {"at 4° from a": 0.76, "at 4° from the normal to the ab plane": 0.78, "along b": 0.79}, "electron_density_of_states_mass_mₑ": 1.0, "effective_density_of_conduction_states_at_300_K_per_cm3": 2.5e+19, "conduction_bottom_at": "zone-boundary point k = (0, 1, 0)", "distance_to_the_next_conduction_band_of_its_spin_eV": 0.13, "distance_to_the_conduction_bottom_of_the_other_spin_eV": 0.31, "hole_mass_mₑ": 12, "hole_masses_by_direction_mₑ": {"along a": 8.0, "along b": 9.1, "normal to the ab plane": "over 50"}, "hole_density_of_states_mass_mₑ": 12, "effective_density_of_valence_states_at_300_K_per_cm3": 1.1e+21, "valence_top_at": "zone-boundary point k = (0.5, 0.5, 0)", "distance_to_the_next_valence_band_of_its_spin_eV": 0.0, "distance_to_the_valence_top_of_the_other_spin_eV": 1.97}, "structure": {"cell": {"a": 7.404, "b": 12.824, "c": 7.296, "beta": 109.77}, "sites": [["Na", "2a", 0, 0, 0], ["Na", "4g", 0, 0.3325, 0], ["Ce", "4h", 0, 0.1666, 0.5], ["U", "2d", 0, 0.5, 0.5], ["Se", "4i", 0.2499, 0, 0.7403], ["Se", "8j", 0.2453, 0.3349, 0.7405]], "relaxed_in": "r²SCAN+rVV10", "starting_structure": "a calculated one from the Alexandria database"}, "ground_state": {"method": "r²SCAN+rVV10", "program": "dft", "energy_above_hull_meV_per_atom": 1, "magnetic_order": "ferromagnetic", "kind_of_order_is_decided_in_this_method": false}, "notes_on_the_results": {"notes": ["The valence band comes within 0.02 eV of its top at the zone-boundary point k = (0, 1, 0) too.", "Holes, whose edge lies at the zone-boundary point k = (0.5, 0.5, 0): 8.04 mₑ along a, 9.13 along b and 150 normal to the ab plane, with a harmonic mean of 12.5. Their band comes within 0.02 eV of that edge at the zone-boundary point k = (0, 1, 0), where the gap counts as direct. Their density-of-states mass, that of one band with both spins which would hold as many carriers as all their valleys do, is 12.1 mₑ. At the edge's own wavevector, the next band of its spin lies 0.09 eV lower. Among the states within 0.1 eV of the edge, that vertical distance falls to zero. The other spin's edge lies about 1.97 eV lower.", "HSE06 puts the valence top near k = (0.67, 0, −0.33), so the holes' masses may differ from these.", "The gap of these bands, 0.44 eV, is well under HSE06's, 1.09, so their edges may be other states than the real ones, or have other shapes.", "The conduction band may be cerium's 4f, which r²SCAN misplaces.", "The remaining notes are on the crystal's structure and ground state.", "The magnetic order is undecided, since the lowest states are too close to rank with confidence.", "The gap depends on the order: in r²SCAN+rVV10 and on the same k-points, another state, with opposed spins and no net moment, has a gap that is 0.13 eV wider."]}, "run_times": {"this_property": ["r²SCAN+rVV10 single point with band energies, 5 runs (12 atoms, 180 k-points, spin-polarised): from 3.0 min (bands at 320 k-points) to 4.3 min (bands at 266 k-points) on 16 vCPUs (Intel Xeon), summing to 17 min.", "BoltzTraP2, band interpolation and Boltzmann transport (12 atoms, 13 bands, 547 irreducible k-points): 8 s on 4 vCPUs (AMD EPYC).", "Together these used 4.6 vCPU-hours."]}}